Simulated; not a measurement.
{"formula": "RbH2PO4", "space_group": "I-42d", "property": "the elastic constants, and the bulk, shear and Young's moduli", "method": {"name": "small strains, starting from the crystal as relaxed in r²SCAN+D3", "program": "our DFT code", "run_in": "r²SCAN+D3", "as_run": ["Our DFT code strained the relaxed crystal, in r²SCAN+D3."], "in_general": "The cell is strained slightly along each independent direction, its atoms are relaxed, and the elastic constants are read from the stresses, in the ground state's own method and magnetic order. The moduli are Hill's means for a dense polycrystal at 0 K. They say how a perfect crystal gives at first, and nothing of when it yields or breaks. Our DFT code, VASP or ABINIT gives the forces and stresses, and our own scripts fit the constants to them. Outside our DFT code they also relax the atoms, and they correct VASP's stress for its cutoff.", "caveats": ["In the real crystal, the H of each of the shortest hydrogen bonds lies in one of two places at random. Here it lies midway between them."]}, "notes": ["Our DFT code strained the relaxed crystal, in r²SCAN+D3."], "caution": "Some of these results are doubtful; see the notes after them.", "values": {"bulk_modulus_in_GPa": null, "shear_modulus_in_GPa": null, "Young's_modulus_in_GPa": null}, "structure": {"cell": {"a": 7.513, "c": 7.217}, "sites": [["Rb", "4a", 0, 0, 0], ["H", "8d", 0.3615, 0.25, 0.125], ["P", "4b", 0, 0, 0.5], ["O", "16e", 0.0907, 0.6426, 0.8716]], "relaxed_in": "r²SCAN+D3", "starting_structure": "a calculated one from the Materials Project"}, "notes_on_the_results": {"notes": ["Stiffness: a strain of about 1% moves atoms by up to 0.23 Å, and that cell ends about 8 meV per atom below the relaxed crystal. So the crystal is unstable, or only a small barrier keeps it from a lower structure, and there are no reliable elastic constants. Atoms of the site H move furthest, one of them roughly along b, under the strain ε₃ = +1%, ε₆ = −1.5% (x along a and y in the plane of a and b).", "A linear fit to the stresses all the same gives, in GPa, C₁₁ = 85.7, C₁₂ = −8.2, C₁₃ = 18.1, C₃₃ = 61.9, C₄₄ = 10.2, C₆₆ = 5.9 (atoms relaxed under strains of about 1%, x along a and y in the plane of a and b). Hill's mean of those gives a bulk modulus of 32.2 GPa and a shear modulus of 15.2 GPa. These numbers may be far off, and don't count as results.", "That fit includes the lower structure's stress, so its numbers aren't this crystal's."]}, "run_times": {"this_calculation": ["Our DFT code, r²SCAN+D3 relaxation in a fixed cell for the elastic constants, 4 runs (16 atoms, 5×5×5 k-mesh): from 44 s (18 steps) to 2.8 min (20 steps) on 16 vCPUs (AMD EPYC), summing to 5.7 min."]}}